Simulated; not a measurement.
{"formula": "Zn2MoO4(TeO3)", "space_group": "P2_1", "property": "refractive index and optical absorption", "method": {"name": "r²SCAN by independent particles, moved to HSE06's gap, without excitons, local fields, phonons or spin–orbit coupling", "program": "dft", "known_error": "In our tests on 54 crystals with direct gaps over 1.2 eV, it missed the refractive index measured below the gap by 3% on average, while Abbe numbers were about a quarter too high, and absorption near the edge was often only half the measured."}, "notes": ["If p, d or f levels of Te form a band edge, spin–orbit coupling mixes them, which can shrink the spread between polarisations.", "The onsets share the error of HSE06's gap. In our tests on 35 oxides of early transition metals to which it gave over 4 eV, HSE06's gap was always wider than the measured one, mostly an edge of absorption, by 1.0 eV on average.", "The remaining notes are on the crystal's structure and ground state.", "In a wide-gap oxide of Ti, V, Nb, Ta, Mo or W, the gap in r²SCAN is typically 0 to 15% below the measured edge of absorption, by our tests."], "structure": {"cell": {"a": 5.163, "b": 8.43, "c": 7.267, "beta": 99.53}, "sites": [["Zn", "2a", 0.0233, 0, 0.2616], ["Zn", "2a", 0.4476, 0.176, 0.9859], ["Mo", "2a", 0.4227, 0.67, 0.4832], ["Te", "2a", 0.0141, 0.8886, 0.8574], ["O", "2a", 0.1882, 0.346, 0.954], ["O", "2a", 0.2057, 0.6972, 0.8689], ["O", "2a", 0.2212, 0.5204, 0.5522], ["O", "2a", 0.2454, 0.8484, 0.4473], ["O", "2a", 0.2522, 0.9891, 0.0487], ["O", "2a", 0.2872, 0.1935, 0.3453], ["O", "2a", 0.4966, 0.1096, 0.7337]], "relaxed_in": "r²SCAN", "starting_structure": "a measured one from the Crystallography Open Database"}, "values": {"refractive_index_at_long_wavelengths": 2.0, "electronic_permittivity": 4.0, "refractive_index_at_589_nm": 2.05, "refractive_index_at_589_nm_by_polarisation": {"along b": 2.04, "at 39° from c": 2.04, "at 49° from a": 2.07}, "birefringence_at_long_wavelengths": 0.025, "birefringence_at_589_nm": 0.03, "abbe_number": 27, "onset_of_direct_absorption_at_1_per_μm_eV": 4.8, "onset_above_band_gap_eV": 0.0, "onset_of_direct_absorption_at_10_per_μm_eV": 4.96, "direct_absorption_at_589_nm_per_μm": 0, "efficiency_of_an_ideal_solar_cell_0.5_μm_thick_by_direct_absorption_percent": 0.0}, "ground_state": {"method": "r²SCAN", "program": "dft", "energy_above_hull_meV_per_atom": 0, "magnetic_order": "none"}, "notes_on_the_results": {"notes": ["Every transition is moved up by 0.96 eV, which makes the least direct gap 4.80 eV, as in HSE06. That is also its band gap.", "The transition across r²SCAN's least direct gap, at Γ, is allowed: its Kane energy 2|p|²/m is 1.05 eV, as a mean over polarisations.", "Some polarisation reaches 1 per μm at 4.80 eV, and at 4.89 eV all of them do, a spread of 0.09 eV. The first polarisation lies at 40° from c and the last at 36° from a, 84° apart.", "Up to 12 eV, the mean ε₂, smoothed, has peaks of 5.8 at 6.3 eV and 5.2 at 8.3 eV."]}, "run_times": {"this_property": ["HSE06 single point with band energies (22 atoms, 20 k-points, bands at 1 k-point): 61 s on 16 vCPUs (Intel Xeon).", "r²SCAN single point with independent-particle optics, 2 runs (22 atoms, 60 k-points): 2.0 min (1 k-point for the optics, 49 empty bands) and 24 min (77 empty bands) on 4 vCPUs (Intel Xeon).", "Together these used 2.0 vCPU-hours."]}}